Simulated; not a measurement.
{"formula": "Ca2InSn5", "space_group": "Pbam", "property": "orbital make-up of the electronic states", "method": {"name": "r²SCAN, with Löwdin's projections of the states", "program": "our DFT code", "known_error": "In our tests on 61 crystals, our DFT code and VASP agreed within 0.05 eV on a centre and 1 point on a share nine times in ten, but another choice of orbitals often changes a share by 10 to 60% of itself, and typically moves a centre by 0.1 eV, or by 0.3 for an early metal's d and 0.7 for a metal's p."}, "notes": ["Our DFT code projects the states on free atoms' orbitals, made orthogonal by Löwdin's method, and our own script averages over energy, so counts and shares are approximate.", "A shell's centre is the mean energy of the middle 80% of its filled states, over all its element's atoms, and its marks are the means around their 10% and 90% points. Its count includes its share of the bonds, so a formally empty shell has one too.", "Energies are from the Fermi level, and states are counted down to −17 eV. A shell may have gaps between its marks, so its centre is a mean and needn't be a level. Weight in a distant band can pull a mark far out, and the centre too.", "Densities of states are of both spins, and are converged to about 5%, except beside narrow peaks and in dips. Those at the Fermi level are averaged over about 0.1 eV, so beside a steep edge they take in its tail.", "The rest of the states lies in shells that aren't named, such as most elements' outer s, or in no orbital, as between the atoms. Most metals' empty p shells aren't projected on, so their neighbours' counts and shares take in part of that weight.", "The empty d shell of Ca is projected on for the shares, and not for the counts.", "The d shell of Ca is wide enough to take in part of the neighbours' states, so its weight at the Fermi level can be too high.", "These states are calculated without spin–orbit coupling, which would split In 5p and Sn 5p.", "The remaining notes are on the crystal's structure and ground state.", "r²SCAN puts grey tin, the reference for Sn, about 0.1 eV per atom too far below white tin, the metal (against the real difference in Mehl et al., arXiv:2010.07168). So a metal's formation energy can be about 0.1 eV too high for each Sn atom, as our fit to measured intermetallics also finds, with a wide scatter. That changes its energy above the hull only where elemental Sn is a competing phase."], "structure": {"cell": {"a": 6.711, "b": 13.352, "c": 4.728}, "sites": [["Ca", "4g", 0.2416, 0.3727, 0], ["In", "2b", 0, 0, 0.5], ["Sn", "2d", 0, 0.5, 0.5], ["Sn", "4g", 0.242, 0.123, 0], ["Sn", "4h", 0.0092, 0.7498, 0.5]], "relaxed_in": "r²SCAN", "starting_structure": "a calculated one from the Alexandria database"}, "values": {"filled_shells": {"In 5s": {"electrons_per_atom": 1.4, "centre_eV": -4.88, "lower_mark_eV": -8.3, "upper_mark_eV": -1.1}, "In 5p": {"electrons_per_atom": 2.0, "centre_eV": -3.26, "lower_mark_eV": -8.4, "upper_mark_eV": -0.5}, "Sn 5s": {"electrons_per_atom": 1.7, "centre_eV": -6.78, "lower_mark_eV": -9.5, "upper_mark_eV": -2.0}, "Sn 5p": {"electrons_per_atom": 2.7, "centre_eV": -2.7, "lower_mark_eV": -7.2, "upper_mark_eV": -0.5}}, "states_at_the_fermi_level_per_eV_per_atom": 0.45, "mean_states_per_eV_per_atom_in_ranges_from_the_fermi_level": {"−1.5 to 0 eV": 0.49, "−0.3 to 0 eV": 0.53, "0 to 0.3 eV": 0.36, "0 to 1.5 eV": 0.43}, "shares_at_the_fermi_level_percent": {"Sn 5p": 56, "Ca 3d": 16, "Sn 5s": 11, "In 5p": 9, "In 5s": 4, "the rest": 4}, "states_at_the_fermi_level_per_eV_per_atom_of_its_element": {"Ca 3d": 0.3, "In 5s": 0.13, "In 5p": 0.34, "Sn 5s": 0.079, "Sn 5p": 0.4}}, "ground_state": {"method": "r²SCAN", "program": "our DFT code", "energy_above_hull_meV_per_atom": 49, "magnetic_order": "none"}, "notes_on_the_results": {"notes": ["Within 1.5 eV of the Fermi level the density of states, per eV and atom and averaged over about 0.1 eV, is highest (0.56) at +0.90 eV. Within 1.5 eV of the Fermi level it is lowest (0.24) at +0.35 eV."]}, "run_times": {"this_property": ["Our DFT code, r²SCAN single point with density of states, 2 runs (16 atoms, 144 k-points, 700-point k-mesh for the density of states): 54 to 55 s each on 16 vCPUs (AMD EPYC).", "Of these, the runs added for the analysis of the shells (methods run: r²SCAN) used 14 vCPU-minutes.", "Of these, the runs added for the analysis of the Fermi level (methods run: r²SCAN) used 15 vCPU-minutes.", "A calculation may also rest on runs that weren't added for it."]}}